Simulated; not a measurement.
{"formula": "Cs2NaVCl6", "space_group": "Fm-3m", "property": "refractive index and optical absorption", "method": {"name": "r²SCAN+U+rVV10 by independent particles, moved to HSE06's gap, without excitons, local fields, phonons or spin–orbit coupling", "program": "dft", "known_error": "We have no test on magnets, and in our tests on 54 other crystals with direct gaps over 1.2 eV, it missed the refractive index measured below the gap by 3% on average."}, "notes": ["In a magnet one shift for all transitions is crude, and those within an ion's own shell, which colour many such crystals, are missing.", "The onsets share the error of HSE06's gap. In our tests on 44 magnetic insulators of 3d metals, HSE06 missed the measured gap, mostly an edge of absorption, by 0.7 eV on average, and was usually too wide.", "The remaining notes are on the crystal's structure and ground state.", "In our tests on five chlorides and bromides, the gap in r²SCAN with a U was up to 1.5 eV too narrow.", "r²SCAN+U+rVV10 can choose the wrong magnetic order, or give one to a crystal that really has none."], "caution": "Some of these results are doubtful; see the notes after them.", "structure": {"cell": {"a": 10.259}, "sites": [["Cs", "8c", 0.25, 0.25, 0.25], ["Na", "4a", 0, 0, 0], ["V", "4b", 0.5, 0.5, 0.5], ["Cl", "24e", 0.2664, 0, 0]], "relaxed_in": "r²SCAN+U+rVV10 (U = 1 eV on V)", "starting_structure": "a measured one from the Crystallography Open Database"}, "values": {"refractive_index_at_long_wavelengths": 1.74, "electronic_permittivity": 3.03, "refractive_index_at_589_nm": 1.77, "abbe_number": 29, "onset_of_direct_absorption_at_1_per_μm_eV": 3.13, "onset_above_band_gap_eV": 0.17, "onset_of_direct_absorption_at_10_per_μm_eV": 4.54, "direct_absorption_at_589_nm_per_μm": 0, "efficiency_of_an_ideal_solar_cell_0.5_μm_thick_by_direct_absorption_percent": 1.1}, "ground_state": {"method": "r²SCAN+U+rVV10", "program": "dft", "energy_above_hull_meV_per_atom": 0, "magnetic_order": "ferromagnetic", "kind_of_order_is_decided_in_this_method": false}, "notes_on_the_results": {"notes": ["Every transition is moved up by 1.47 eV, which makes the least direct gap 3.09 eV, as in HSE06. The band gap in HSE06 is 2.96 eV, and without phonons nothing is absorbed between the two.", "The transition across r²SCAN+U+rVV10's least direct gap, at X, is forbidden or nearly so: its Kane energy 2|p|²/m is under 0.01 eV. The first transition at that point whose mean Kane energy is 1 eV or more lies 2.54 eV higher.", "The polarisations' onsets lie close together: their spread, from where one reaches 1 per μm to where all do, is 0.06 eV.", "Up to 10 eV, the mean ε₂, smoothed, has peaks of 0.73 at 4.6 eV, 1.8 at 5.9 eV, 2.4 at 7.4 eV and 1.9 at 8.3 eV.", "Sunlight (AM1.5G) offers 2.1 mA/cm² above the band gap of 2.96 eV, of which a film 500 nm thick on a mirror, with no reflection at its front, absorbs 0.5 by direct transitions. With only the radiative loss of a perfect absorber with that gap, a film's efficiency would be 1.1%.", "The order of its spins splits polarisations that the given structure makes alike, so the spread of the onsets is unsure, and the birefringence may owe something to that order.", "The remaining notes are on the crystal's structure and ground state.", "The magnetic order is undecided, since the lowest states are too close to rank with confidence. The spins lie 7.3 Å or more apart and hardly couple, so they would be paramagnetic at all but the lowest temperatures.", "The gap depends on the order: in r²SCAN+U+rVV10 and on the same k-points, another state, with opposed spins and no net moment, has a gap that is 0.11 eV wider."]}, "run_times": {"this_property": ["HSE06 single point with band energies (10 atoms, 3×3×3 k-mesh, bands at 3 k-points, spin-polarised): 25 s on 16 vCPUs (AMD EPYC).", "r²SCAN+U+rVV10 single point with independent-particle optics, 2 runs (10 atoms, 6×6×6 k-mesh, spin-polarised): 19 s (1 k-point for the optics, 24 empty bands) and 3.6 min (54 empty bands) on 16 vCPUs (AMD EPYC).", "Together these used 70 vCPU-minutes."]}}